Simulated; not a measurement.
{"formula": "AgInS2", "space_group": "I-42d", "property": "point defect", "of": {"defect": "Ag vacancy"}, "method": {"name": "r²SCAN supercell at one k-point, searched from several starting structures in PBEsol, corrected for its size, and set against HSE06's band edges, with the energies of the states that are stable or nearly so from a larger supercell of 96 atoms", "program": "VASP 6.6.1, with our DFT code for the band edges and the permittivity, and pydefect 0.10.1 for the correction", "known_error": "This sort of defect wasn't checked systematically, but donors' levels deeper than 0.1 eV were 0.4 eV from measured ones on average, and anion vacancies' 0.6 eV; formation energies were 0.5 eV off for Schottky and Frenkel pairs, nearly all in halides, and a like calculation of neutral oxygen vacancies was 0.8 eV off; those tests had no larger supercell."}, "notes": ["Charges from +1 to −1 were calculated, in a supercell of 48 atoms whose images lie 10.9 Å apart. There, at one mean-value k-point, away from Γ, VASP relaxed eight defect structures with PBEsol, and then, with r²SCAN, the best at each charge that the defect held. A relaxation stops, often at its first step in the second functional, once it is predicted to gain under 4 meV more in the first or 8 meV in the second, and that gain is counted. One that runs out of steps may have up to 50 meV left. The size correction (after Kumagai and Oba) uses a static permittivity of 9.5 to 10.1 by axis.", "Only the nearest neighbours are listed, so longer bonds may be left out.", "The remaining notes are on the crystal's structure and ground state.", "r²SCAN puts Cu's and Ag's filled d levels too high, so such a compound's gap is typically 0.6 to 1.1 eV too narrow, and can close."], "values": {"host_band_gap_eV": 1.47, "stable_charges": [0, -1], "transition_levels": [{"charges": "0/-1", "above_valence_band_eV": 0.08, "below_conduction_band_eV": 1.39, "kind": "shallow acceptor"}], "formation_energy_with_fermi_level_at_valence_band_top_eV": {"+1": 1.58, "0": 1.23, "-1": 1.31}, "formation_energy_with_fermi_level_in_mid_gap_eV": 0.57, "growth_for_these_energies": {"favours_the_defect": "most", "chemical_potentials_from_elements_at_0_K_eV": {"Ag": -0.34}, "in_equilibrium_with": ["elemental S", "solid AgIn₅S₈ from the Materials Project"]}, "opposite_growth": {"chemical_potentials_from_elements_at_0_K_eV": {"Ag": 0.0}, "in_equilibrium_with": ["elemental Ag"], "adds_to_formation_energy_eV": 0.34}}, "structure": {"cell": {"a": 5.897, "c": 11.328}, "sites": [["Ag", "4a", 0, 0, 0], ["In", "4b", 0, 0, 0.5], ["S", "8d", 0.2618, 0.25, 0.125]], "relaxed_in": "r²SCAN", "starting_structure": "a measured one from the Crystallography Open Database"}, "ground_state": {"method": "r²SCAN", "program": "our DFT code", "energy_above_hull_meV_per_atom": 0, "magnetic_order": "none"}, "notes_on_the_results": {"notes": ["Aligned by the mean electrostatic potential, HSE06's valence-band top lies 0.47 eV below r²SCAN's, and its conduction-band bottom 0.18 eV above r²SCAN's, whose gap is 0.81 eV with the supercell's settings. Unless it is said below, a deep level stays put while those edges move, so its depth changes by that edge's shift.", "With r²SCAN, VASP also relaxed the states that are stable or nearly so in a larger supercell, of 96 atoms whose images lie 13.7 Å apart, and corrected them likewise. That changed their energies by +0.07 eV at +1 and −0.01 eV at −1. The results include those changes, while the structures and any other state's energy are the first cell's. Counting from the valence-band top, the first cell alone gave (0/−1) shallow, about 0.078 eV from the valence-band top by a hydrogen-like model.", "The level (0/−1) is shallow: no deeper state of its hole was found by a search that began in PBEsol, and a hydrogen-like model with a calculated band mass of 0.54 free-electron masses binds it by roughly 0.078 eV. No positive state was found to be stable in the gap (though the crossing (+1/−1) lies only 0.14 eV inside the valence band).", "At a charge of −1, its 4 nearest S (at first 2.56 Å away) move about 0.1 Å inwards.", "At a charge of +1 it or the atoms near it can rearrange, but the best such structure that was found misses being stable by 0.35 eV where it comes nearest: one S atom nearby moves 1.1 Å, and then has 1 S at 2.11 Å, while one other S atom moves 0.9 Å towards the site.", "With the Fermi level less than 0.16 eV below the conduction-band bottom its energy is below zero, so it would form until it had pushed the Fermi level back."]}, "run_times": {"this_property": ["Our DFT code, r²SCAN single point (8 atoms, 75 k-points): 8 s on 4 vCPUs (Intel Xeon).", "Our DFT code, HSE06 single point with band energies (8 atoms, 75 k-points, bands at 2 k-points): 42 s on 16 vCPUs (AMD EPYC).", "Our DFT code, r²SCAN single point with band energies (8 atoms, 5×5×5 k-mesh, bands at 4 k-points): 10 s on 4 vCPUs (AMD EPYC).", "Our DFT code, r²SCAN DFPT Γ-point phonons, permittivity and Born charges with their ground state (8 atoms, 147 k-points, further k-points of its own for the field's response): 46 s on 16 vCPUs (Intel Xeon).", "pydefect, finite-size charge corrections, 10 runs: 1 to 3 s each on 4 vCPUs, summing to 19 s.", "Its runs, timed or not, include those on the perfect crystal, and any on an element, but not those behind its hull of competing phases."]}}